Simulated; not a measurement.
{"formula": "YWN3", "space_group": "P2_1/m", "property": "point defect", "of": {"defect": "Nb on W's site"}, "method": {"name": "r²SCAN supercell at one k-point, searched from several starting structures in PBEsol, relaxed in VASP, given its energies by single points in our DFT code, corrected for its size, and set against HSE06's band edges", "program": "VASP 6.6.1 for the supercells' structures, with our DFT code for their energies, our DFT code for the band edges and the permittivity, and pydefect 0.10.1 for the correction", "known_error": "Twenty-four acceptors' levels were 0.26 eV from measured ones on average, and mostly too deep; formation energies were 0.5 eV off for Schottky and Frenkel pairs, nearly all in halides, and a like calculation of neutral oxygen vacancies was 0.8 eV off. All those tests but the oxygen vacancies' had VASP's energies for the supercells, and not our DFT code's. The cells weren't relaxed again in our DFT code, which would usually change the energies only slightly."}, "notes": ["Charges from +3 to −1 were calculated, in a supercell of 80 atoms whose images lie 10.9 Å apart. There, at one mean-value k-point, away from Γ, VASP relaxed 15 defect structures with PBEsol, and then, with r²SCAN, the best at each charge that the defect held. A relaxation stops, often at its first step in the second functional, once it is predicted to gain under 4 meV more in the first or 8 meV in the second, and that gain is counted. One that runs out of steps may have up to 50 meV left. The size correction (after Kumagai and Oba) uses a static permittivity of 13 to 24 by axis.", "Where Nb has a partly filled d or f shell, its levels are less sure, since r²SCAN misplaces such a shell.", "This Nb has no valence electron left to give once the defect's charge is −1, so at +3 the further holes are on the host's atoms. Only the nearest neighbours are listed, so longer bonds may be left out.", "The remaining notes are on the crystal's structure and ground state.", "The gap in r²SCAN is typically 20 to 30% too narrow, by our tests."], "caution": "Some of these results are doubtful; see the notes after them.", "structure": {"cell": {"a": 5.714, "b": 3.633, "c": 7.924, "beta": 108.28}, "sites": [["Y", "2e", 0.2015, 0.25, 0.3998], ["W", "2e", 0.3847, 0.25, 0.8197], ["N", "2e", 0.0728, 0.25, 0.6539], ["N", "2e", 0.5612, 0.25, 0.6637], ["N", "2e", 0.6324, 0.25, 0.0904]], "relaxed_in": "r²SCAN", "starting_structure": "a calculated one from the Materials Project"}, "values": {"host_band_gap_eV": 2.39, "stable_charges": null, "transition_levels": [{"charges": "+3/-1", "above_valence_band_eV": null, "below_conduction_band_eV": null}], "formation_energy_with_fermi_level_at_valence_band_top_eV": {"+3": null, "+2": null, "0": 1.92, "-1": 2.43}, "formation_energy_with_fermi_level_in_mid_gap_eV": 1.24, "growth_for_these_energies": {"chemical_potentials_from_elements_at_0_K_eV": {"Nb": -1.67, "W": 0.0}, "in_equilibrium_with": ["elemental W", "solid YN from the Materials Project", "solid YNbN₂ from our own calculations"]}}, "ground_state": {"method": "r²SCAN", "program": "our DFT code", "energy_above_hull_meV_per_atom": 36, "magnetic_order": "none"}, "notes_on_the_results": {"notes": ["Aligned by the mean electrostatic potential, HSE06's valence-band top lies 0.42 eV below r²SCAN's, and its conduction-band bottom 0.27 eV above r²SCAN's, whose gap is 1.70 eV with the supercell's settings. These values leave out spin–orbit coupling, which hardly changes the ground state's gap. Unless it is said below, a deep level stays put while those edges move, so its depth changes by that edge's shift.", "The formation energies and levels are from single points in our DFT code with r²SCAN, at the same k-point, on the structures that VASP relaxed: the perfect cell's and the defect's at charges of +3, +2, +1, 0 and −1, and also as the trapped hole distorts it. The elements' energies are our DFT code's too, as the chemical potentials are. The structures, the spins, the orbitals that decide which states count and the relaxation that follows a capture are VASP's. So are r²SCAN's own gap and band edges above.", "At a charge of −1, it has 5 N at 1.90 to 2.25 Å, where W had 5 N at 1.82 to 2.17 Å. At a charge of +3, it has 5 N at 1.93 to 2.13 Å, where W had 5 N at 1.82 to 2.17 Å, and lies 0.4 Å off the site, and one N atom has moved 1.7 Å off its site, and two N have formed a bond of 1.25 Å.", "By these energies the crystal can't form from N₂ at 1000 K and 1 bar (−1.03 eV for N), so the growth that needs the least of that gas is taken, whether or not it is the best.", "The following capture's numbers are only for information, and aren't settled, since its level may in truth be shallow. At a charge of 0 the defect can capture an electron from the conduction-band bottom, which frees 1.88 eV. The atoms then move, by 2.2 amu^½ Å in mass-weighted distance, and give 0.45 eV to phonons, so the emission peaks at 1.42 eV. Of that relaxation, 0.17 eV is the correction for the cell's size, mostly for the ions' polarisation beyond it. The motion and its forces are only those within the cell. By the forces that set off that motion, the phonons' mean energy is 61 meV, and so the Huang–Rhys factor is 7.4. That makes the band 0.39 eV wide at half its height in the cold, and 0.43 eV at 300 K. The two states' parabolas cross 1.1 eV up, which is the classical barrier to capture without light. Any error in HSE06's gap passes into these energies. This capture is at the level (0/−1), 0.51 eV above the valence-band top and 1.88 eV below the conduction-band bottom. That isn't among the levels above, since the state at a charge of 0 didn't come out stable. In that state, with one unpaired electron and 49% of the atoms' spin on two N, it has 5 N at 1.90 to 2.23 Å, where W had 5 N at 1.82 to 2.17 Å.", "With the Fermi level at the valence-band top, the formation energy is 2.42 eV at a charge of +1. By these runs that charge is never stable.", "With two or more holes, this defect may have a lower structure than the search found, since the atoms around it can then bond or move in more ways than were tried. So the values that this is likeliest to change aren't given, and the others are for the structures that were found.", "The remaining notes are on the crystal's structure and ground state.", "The crystal lies 36 meV per atom above another structure of this formula, one from our own calculations in space group Pnma."]}, "run_times": {"this_property": ["Our DFT code, r²SCAN single point (10 atoms, 60 k-points): 7 s on 4 vCPUs (AMD EPYC).", "Our DFT code, HSE06 single point with band energies (10 atoms, 60 k-points, bands at 1 k-point): 62 s on 16 vCPUs (AMD EPYC).", "Our DFT code, r²SCAN single point with band energies (10 atoms, 120 k-points, bands at 4 k-points): 9 s on 4 vCPUs (AMD EPYC).", "Our DFT code, r²SCAN DFPT Γ-point phonons, permittivity and Born charges with their ground state (10 atoms, 96 k-points, further k-points of its own for the field's response): 36 s on 16 vCPUs (AMD EPYC).", "pydefect, finite-size charge corrections, 27 runs: 2 to 5 s each on 4 vCPUs, summing to 81 s.", "Our DFT code, r²SCAN single point, 7 runs (80 atoms, 1 k-point): from 24 s (charged cell) to 2.4 min (spin-polarised) on 4 vCPUs (Intel Xeon), summing to 7.5 min.", "Our DFT code, r²SCAN single point with band energies (10 atoms, 120 k-points, bands at 18 k-points): 21 s on 4 vCPUs (Intel Xeon).", "Its runs, timed or not, include those on the perfect crystal, and any on an element, but not those behind its hull of competing phases."]}}